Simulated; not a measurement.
{"formula": "Sc6RuBi2", "space_group": "P-62m", "property": "Bader charges", "method": {"name": "r²SCAN, with Bader's analysis of the density", "program": "our DFT code", "known_error": "In our tests on over 100 crystals, our DFT code's and VASP's mean charges of an element differed by 0.01 e in the median, and by about 0.3 e at most, in perchlorates, where our DFT code's match a calculation with all the electrons."}, "notes": ["Sites are numbered by element in the order of the structure's list, and are given only where an element's atoms differ by 0.05 e or more.", "A Bader charge is not an oxidation state: in a salt it's usually smaller, and in an alloy it also counts how the atoms share the space.", "Our own script averages the atoms' charges, and gives any maximum of the density on a bond between two like atoms of a non-metal or metalloid to those atoms.", "The values leave out spin–orbit coupling."], "caution": "Some of these results are doubtful; see the notes after them.", "structure": {"cell": {"a": 7.77, "c": 3.992}, "sites": [["Sc", "3f", 0.3858, 0, 0], ["Sc", "3g", 0.7682, 0, 0.5], ["Ru", "1a", 0, 0, 0], ["Bi", "2d", "1/3", "2/3", 0.5]], "relaxed_in": "r²SCAN", "starting_structure": "a calculated one from the Open Quantum Materials Database"}, "values": {"mean_charges_e": null}, "ground_state": {"method": "r²SCAN", "program": "our DFT code", "energy_above_hull_meV_per_atom": 3, "magnetic_order": "ferrimagnetic", "kind_of_order_is_decided_in_this_method": false}, "notes_on_the_results": {"notes": ["A run for this analysis departs from the ground state's: a moment differs by 0.24 μB. So one of the two isn't converged, or they are in different states. For that reason its figures, which follow, don't count as the crystal's values.", "Bader charges, in e, as each element's mean: Sc +1.32, Ru −3.80 and Bi −2.07.", "Where an element's atoms differ, their charges by site are: Sc1 +1.36 and Sc2 +1.29.", "The atoms' regions have mean volumes, in Å³, of: Sc 14.0, Ru 41.5 and Bi 41.7.", "The remaining notes are on the crystal's structure and ground state.", "The magnetic order is undecided, since the lowest states are too close to rank with confidence. DFT often gives a metal weak moments that the real one lacks, so this one's may not be real."]}, "run_times": {"this_property": ["Our DFT code, r²SCAN single point with Bader charges (9 atoms, 624 k-points, spin-polarised): 3.5 min on 16 vCPUs (AMD EPYC)."]}}